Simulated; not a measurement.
{"formula": "Zr5Rh2In4", "space_group": "Pbam", "property": "vacancy", "of": {"defect": "Zr vacancy", "site": ["Zr", "2a", 0, 0, 0], "charge": 0}, "method": {"name": "r²SCAN supercell, relaxed in a fixed cell", "program": "dft", "known_error": "In 25 pure metals the vacancy's energy was 0.3 eV from the measured one on average and up to 1.1 eV off; no alloy or metallic compound was checked, and of magnetic compounds only two oxides, whose O vacancies were 0.3 and 0.9 eV too high."}, "notes": ["It is in a supercell of 88 atoms that repeats every 10.2 Å.", "In the compound the chemical potential of Zr is at most its element's, and wherever it is lower, the vacancy costs less by as much.", "An element's sites are numbered in the order in which the structure lists them."], "structure": {"cell": {"a": 7.601, "b": 17.472, "c": 3.406}, "sites": [["Zr", "2a", 0, 0, 0], ["Zr", "4g", 0.1387, 0.4193, 0], ["Zr", "4g", 0.2385, 0.7219, 0], ["Rh", "4h", 0.0533, 0.3069, 0.5], ["In", "4h", 0.0596, 0.8501, 0.5], ["In", "4h", 0.1984, 0.5675, 0.5]], "relaxed_in": "r²SCAN", "starting_structure": "a measured one from the Crystallography Open Database"}, "values": {"formation_energy_with_its_atom_put_in_its_element_eV": 1.51, "the_same_with_no_atom_moved_eV": 1.69, "element_as": "ω-Zr (space group P6/mmm, lower in r²SCAN than its usual form)", "change_of_net_moment_muB": 0.0}, "ground_state": {"method": "r²SCAN", "program": "dft", "energy_above_hull_meV_per_atom": 0, "magnetic_order": "none"}, "notes_on_the_results": {"notes": ["Of the sites that DFT relaxed, the cheapest is Zr1. The energy with no atom moved is rough, since it adds the gain by relaxing as found on the relaxation's coarser k-points.", "Relaxing moves the nearest atoms: 4 Zr by 0.02 Å inwards on average; 8 In by 0.07 Å inwards on average.", "The final run's finer k-points raised the vacancy's energy by 0.15 eV, which is included. A learned potential (PET-OMat) gave DFT its first guesses, and found no other low minimum by pushing the atoms around this vacancy. Also relaxed: Zr2, 0.68 eV higher (its largest move is In's 0.18 Å). That comparison is only on the relaxation's coarser k-points. A further site was relaxed only with that potential, which puts Zr3 higher, though it can misrank them."]}, "run_times": {"this_property": ["The learned potential PET-OMat, relaxations of a supercell with a vacancy (87 atoms, 3 defect positions): 41 s on 16 vCPUs (AMD EPYC).", "r²SCAN relaxation in a fixed cell, 4 runs (8 k-points): from 56 s (88 atoms, 5 steps) to 4.1 min (87 atoms, spin-polarised, 6 steps) on 16 vCPUs (Intel Xeon), summing to 7.6 min.", "r²SCAN single point, 8 runs: from 41 s (87 atoms, 8 k-points) to 3.8 min (87 atoms, 96 k-points) on 16 vCPUs, summing to 17 min.", "r²SCAN single point (22 atoms, 32 k-points): 23 s on 4 vCPUs (Intel Xeon).", "Together these used 6.8 vCPU-hours.", "Its runs, timed or not, include those on the perfect crystal, but not any shared ones behind its element's energy."]}}